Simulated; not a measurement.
{"fragment": "CH", "formula": "CH", "covered_by": "AlCl*, 4 in the cell, or 4.4 a nm²", "face": "CoAl(110)", "about": "Part of a network of reactions for the thermal atomic layer deposition of CoAl on itself. The slab was cut from the crystal at rev-vdW-DF2's lattice (a = 2.839 Å), and is 6.2 Å thick, with its lowest 50% of atoms held and Al and Co outermost. It's the face that NiAl and RhAl have lowest in rev-vdW-DF2, and its surface energy is 5% above that of CoAl's own lowest, (210), at the middle of the film's range of chemical potentials. In rev-vdW-DF2's tests of this slab with Cl, CO and an adatom, a finer k-mesh than the energies' moved an energy of adsorption by up to 0.02 eV (0.8%), a wider cell (where the site was the same) by 0.006 eV (0.3%), and more held layers by 0.04 eV (1.9%), where the percentages are of those energies' mean size. The clean slab has no moment in rev-vdW-DF2, but r²SCAN+rVV10 has a magnetic state that is 41 meV an atom lower, which isn't used.", "method": "Plane-wave PAW DFT in our DFT code. rev-vdW-DF2 made the structures and vibrations, from starts that learned potentials proposed, and r²SCAN+rVV10, optB88-vdW and RPBE are single points on those structures. optB88-vdW is close kin to rev-vdW-DF2, so their agreement shows little. RPBE has no dispersion, so it binds large fragments too weakly, to the slab and to each other. A star marks what is adsorbed. Energies are electronic, with no zero-point energy unless they say so. PET-MAD ran with D3 dispersion. The slab is Al32Co32, with its lowest 32 atoms held, in a cell of 0.91 nm² by 22.5 Å, with a dipole correction. Its k-mesh is 2×2 shifted for structures and 3×3 shifted for energies, which are extrapolated from a Gaussian smearing of 0.2 eV. Each energy had a search for lower electronic states. rev-vdW-DF2's also tested for a magnet, and the other methods have spin only where it found one. In a bond or a structure the slab's atoms are marked (s) and the layer's (l), and z is from the slab's highest atom under the layer alone. Atoms count as bonded within 1.22 times the sum of their covalent radii plus 0.1 Å, and hollows of different stacking aren't told apart. Wavenumbers are with the slab held still, so by the reduced mass the stretch of a bond to one of its atoms is too low, by up to about half where that atom is much the lighter. The layer is held still too, so the stretch of a heavy atom's bond to one of its light atoms can be several times too low. The layer's copies are spectators, and whatever the equation names is added to them. Every structure has that same count, which stay whole on the slab but are arranged anew, and its energy is taken against the layer alone, as its own search arranged it, which needn't be the lowest way. What is added can squeeze the spectators into the rest of a small cell, which can cost more than on a wide face at this coverage. Only a metal atom that is added, bare or in a complex, may bond to spectators, and not if one of its ligands is their like. Any other bond to one counts as another species, and so as another step. Whether such a layer would form, or last at a process's temperature, isn't tested here.", "the_layer_alone_in_rev-vdW-DF2": {"copies_by_their_bonds": {"Al to 2 Al and 2 Co": 4}}, "known_errors": ["Against 9 binding energies of H, O and small molecules on Ru, Rh and Ir, derived from measurements, the mean absolute error was 0.33 eV (29% of the mean size) in rev-vdW-DF2, 0.49 (43%) in r²SCAN+rVV10, 0.33 (29%) in optB88-vdW and 0.29 (25%) in RPBE. In rev-vdW-DF2, all of them were too strong. RPBE's error is mostly that of NH₃ and two alkanes, which it binds too weakly or not at all. In rev-vdW-DF2, 7 differences between them of over 0.2 eV (0.61 on average) were 25% off, and 100% had the right sign. So rev-vdW-DF2 missed our pass mark (0.2 eV and 25%, with differences under 50% off and 85% right in sign). Trends between faces are barely tested. No measured case had a halogen, a precursor or a large ligand, or was on Mo or a compound.", "That check is of clean faces. Among spectators only two values were checked, water's binding among O on Ru and CO's barrier to burning among O on Rh (with 0.44 of a layer, against the measured 0.5), and the mean absolute error was 0.18 eV (20% of the mean size) in rev-vdW-DF2, 0.33 (37%) in r²SCAN+rVV10, 0.18 (21%) in optB88-vdW and 0.27 (30%) in RPBE. These are too few for a pass.", "A lower arrangement may exist. A fragment that is no step's reactant has seldom had such a start.", "Of 161 random states and tops on covered faces, a search twice as long from another seed found one lower by over 0.1 eV for 29 (18%), by 1.12 eV at most, and only a higher one for 25. It found one for 1 of the 2 that had none.", "In 14 random cases with no spin in the narrower cells, VASP's r²SCAN+rVV10 gave the saddles' heights over their two ends within 0.008 eV of this program's on average (1.0% of their mean size), and 0.04 eV at worst."], "search": "The learned potential PET-MAD relaxed 72 starts, and then 32 changes to the lowest. Some were set aside, as it bonded to a spectator (17 starts); a spectator broke up (5 starts). Another learned potential relaxed the lowest again. DFT relaxed 3 of the proposed structures.", "reaction": "CH4(g) → CH* + 1.5 H2(g)", "its_energy_eV": {"covered": {"rev-vdW-DF2": 0.93, "r²SCAN+rVV10": 0.91, "optB88-vdW": 0.98, "RPBE": 1.33, "range": "0.42 eV, 40% of their mean size (0.07 eV without RPBE)", "signs": "agree"}, "clean": {"rev-vdW-DF2": 0.88, "r²SCAN+rVV10": 0.9, "optB88-vdW": 0.93, "RPBE": 1.24}}, "rise_from_the_clean_face_eV": {"rev-vdW-DF2": 0.05, "r²SCAN+rVV10": 0.02, "optB88-vdW": 0.05, "RPBE": 0.09, "range": "0.07 eV, of values near zero (0.03 eV without RPBE)", "signs": "too near zero to tell"}, "in_rev-vdW-DF2": {"bonded": "C to 2 Al and 2 Co", "bonded_on_the_clean_face": "C to 2 Al and 2 Co", "bonds_to_the_slab_Å": {"C1–Co(s)": [1.82, 1.82], "C1–Al(s)": [2.36, 2.37]}, "own_bonds_Å": {"C1–H2": 1.1}, "bader_charge_e": -0.85, "bader_charges_e": {"C1": -0.93, "H2": 0.08}, "work_function_eV": {"the_layer_alone": 5.86, "with_it": 5.72}, "wavenumbers_cm-1": "206 472 654 713 721 2973", "to_the_nearest_spectators_Å": ["C1–Al(l) 4.04", "C1–Al(l) 4.77", "C1–Al(l) 4.77"], "structure_Å": "C1 0.00 0.00 1.08; H2 0.00 0.00 2.18; Al(s) -1.65 1.17 -0.15; Al(s) 1.71 -1.21 -0.02; Co(s) 0.75 1.06 -0.20; Co(s) -0.75 -1.06 -0.20; Al(l) -3.25 2.30 1.80; Al(l) 1.74 -4.39 1.73; Al(l) 4.72 -0.18 1.73"}, "run_times": ["a search for a fragment's layers with the learned potential PET-MAD (84 atoms): 1,362 s on 16 vCPUs (AMD EPYC).", "anneals by molecular dynamics, and relaxations with a learned potential, and not DFT (72 atoms): 92 s on one shared H100.", "relaxations with a learned potential, and not DFT, 2 runs (72 to 74 atoms): 1 s each on one shared H100.", "rev-vdW-DF2 relaxation of a slab in our DFT code, 8 runs (72 to 74 atoms): 36 to 128 s each on 16 vCPUs (AMD EPYC, Intel Xeon).", "rev-vdW-DF2 single point on a slab in our DFT code, with a search for lower electronic states, 3 runs (72 to 74 atoms): 34 to 745 s each on 16 vCPUs (AMD EPYC, Intel Xeon).", "a search for a fragment's poses with the learned potential PET-MAD (66 atoms): 103 s on 16 vCPUs (AMD EPYC).", "a search for a fragment's poses among spectators with the learned potential PET-MAD (74 atoms): 236 s on 16 vCPUs (AMD EPYC).", "r²SCAN+rVV10 single point on a slab in our DFT code, with a search for lower electronic states, 2 runs (72 to 74 atoms): 90 to 105 s each on 16 vCPUs (AMD EPYC).", "optB88-vdW single point on a slab in our DFT code, with a search for lower electronic states, 2 runs (72 to 74 atoms): 31 to 35 s each on 16 vCPUs (AMD EPYC).", "RPBE single point on a slab in our DFT code, with a search for lower electronic states, 2 runs (72 to 74 atoms): 37 to 65 s each on 16 vCPUs (AMD EPYC, Intel Xeon).", "rev-vdW-DF2 force constants of an adsorbate by finite differences in our DFT code (74 atoms): 131 s on 16 vCPUs (AMD EPYC)."]}